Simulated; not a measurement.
{"formula": "Ca2YW2O8(AsO4)", "space_group": "I4_1/a", "property": "effective masses", "method": {"name": "r²SCAN without spin–orbit coupling or phonons, as the bare bands' conductivity masses, averaged over each edge's carriers at 300 K", "program": "The DFT code and BoltzTraP2 26.3.1", "known_error": "We have no test on bands as narrow as its holes', whose masses depend strongly on the functional, and whose real carriers often hop as small polarons, while in our tests the electrons' masses of 12 semiconductors were 8% off HSE06's."}, "notes": ["A carrier's mass is the harmonic mean over directions.", "The distance to the next band is the least at one k-point, among the states within 0.1 eV of the edge.", "A density-of-states mass gives the effective density of states at 300 K, and can lie under the conductivity mass where a band isn't parabolic.", "The calculated cell is nearly 3 copies of a smaller one. That folds the bands, so the next band can be the same one, brought from another wavevector.", "The remaining notes are on the crystal's structure and ground state.", "In a wide-gap oxide of Ti, V, Nb, Ta, Mo or W, the gap in r²SCAN is typically 0 to 15% below the measured edge of absorption, by our tests."], "values": {"electron_mass_mₑ": 2.9, "electron_masses_by_direction_mₑ": {"in the ab plane": 2.2, "along c": 8.1}, "electron_density_of_states_mass_mₑ": 2.6, "effective_density_of_conduction_states_at_300_K_per_cm3": 1e+20, "distance_to_the_next_conduction_band_eV": 0.0, "hole_mass_mₑ": 7.6, "hole_masses_by_direction_mₑ": {"in the ab plane": 5.4, "along c": 41}, "hole_density_of_states_mass_mₑ": 11, "effective_density_of_valence_states_at_300_K_per_cm3": 8.8e+20, "distance_to_the_next_valence_band_eV": 0.0}, "structure": {"origin_choice": 2, "cell": {"a": 5.144, "c": 33.953}, "sites": [["Ca", "8e", 0, 0.25, 0.4591], ["Y", "4a", 0, 0.25, 0.125], ["W", "8e", 0, 0.25, 0.2978], ["As", "4b", 0, 0.25, 0.625], ["O", "16f", 0.1345, 0.0089, 0.2665], ["O", "16f", 0.1592, 0.474, 0.071], ["O", "16f", 0.1852, 0.0427, 0.5976]], "relaxed_in": "r²SCAN", "starting_structure": "a measured one from the Crystallography Open Database"}, "ground_state": {"method": "r²SCAN", "program": "dft", "energy_above_hull_meV_per_atom": 0, "magnetic_order": "none"}, "notes_on_the_results": {"notes": ["Two bands meet at the valence top."]}, "run_times": {"this_property": ["r²SCAN single point with band energies, 5 runs (36 atoms, 25 k-points): from 12 s (bands at 26 k-points) to 72 s (bands at 320 k-points) on 16 vCPUs (AMD EPYC), summing to 3.8 min.", "r²SCAN single point with band energies (36 atoms, 25 k-points, bands at 1 k-point): 19 s on 4 vCPUs (AMD EPYC).", "BoltzTraP2, band interpolation and Boltzmann transport (36 atoms, 16 bands, 324 irreducible k-points): 6 s on 4 vCPUs (AMD EPYC).", "Together these used 62 vCPU-minutes."]}}